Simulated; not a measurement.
{"property": "XPS core-level shifts at a defect", "host": "α-quartz SiO₂", "formula": "SiO2", "space_group": "P3_221", "defect": "C on a site of Si next to a vacancy of O", "symbol": "C_Si–v_O(-2)", "charge": -2, "series": ["Core-level shifts of C in α-quartz SiO₂", "Core-level shifts of the host's atoms around a guest on a site of Si next to a vacancy of O in α-quartz SiO₂"], "method": "Every value is calculated by DFT, and not measured, in the plane-wave PAW program VASP 6.6.1. The cell has 144 sites, on a lattice from r²SCAN in our DFT code, with one mean-value k-point, a cutoff of 410 eV and the PAW files C, O and Si_GW. The start is the lowest state of this charge in an earlier search of many sites, shapes and spins, in r²SCAN and HSE06. Its relaxation is in the meta-GGA r²SCAN, as a closed shell. That state's bonds, charges and core levels are used to choose at most three atoms, within 5.5 Å of the defect. On that structure, r²SCAN, the screened hybrid HSE06 and the GGA PBEsol give each one's binding energy as the difference of two total energies (ΔSCF), without and with a whole core hole. Its electron leaves the cell, the valence electrons relax, and the atoms and the other core electrons are held. The hole has no spin, and there is no spin–orbit coupling. Such an energy holds a constant of the PAW file, so only its shift is given, from a reference in the same supercell. Our own code aligns each cell with the perfect one by its far atoms' core levels, and takes out the potential of a charged defect's images, as Kumagai and Oba's point charges (Phys. Rev. B 89, 195205) in the crystal's calculated static permittivity. Bader charges are from critic2, with the smooth valence density summed in the whole density's basins, so they can differ from all-electron ones. The warm-ups start from neutral atoms' density, which in a charged cell draws a harmless warning from VASP's mixer (BRMIX).", "definitions": "A positive shift is to a higher binding energy. It's that between two peaks of one sample, with one Fermi level, in the limit of few defects. A defect that moves the Fermi level also moves all the peaks together, which isn't counted. A charged defect's own potential is counted, with no screening by free carriers or by a nearby defect of the other sign. The initial-state part is from the Kohn–Sham core level in the ground state, and the screening part is the rest, which is negative where the electrons screen the hole better than at the reference. The final state is the one that an SCF with a closed shell reached, and there are no satellites, widths or intensities. Few atoms lie beside a dilute defect, so a shift doesn't show that its peak could be seen. A small v is a vacancy.", "lab_check": "This method missed its lab check, whose mark was a mean miss of 25%. On 36 shifts of a host's atom with one or two known bonds changed, r²SCAN's mean miss was 0.63 eV, or 56% of the measured shifts' mean size (59% in HSE06 and 52% in PBEsol). Of the 34 that were measured at 0.3 eV or more, it gave 33 the right sign and 1 almost no shift, but it gave the smaller shift of Si–H in silicon the wrong sign. All are lines of O, C, Si, Ge or As, so no metal's line was checked, and none was measured at a lone defect in a bulk crystal. They are of the same bond at a surface, at an interface or in a film, where its strain, screening and charge differ. Our shift was too large in 13 of the 14 where our defect was charged (mostly O–H), and too small in 15 of the 22 where it was neutral. On 6 shifts between two forms of a guest, mostly in heavily doped or implanted samples, r²SCAN's mean miss was 2.55 eV (89%), with every sign right. Most of that miss is from two shifts in SiO₂ between forms of opposite charge, which it made about 2.5 times too large.", "known_error": "In our tests in r²SCAN, a cell about twice as large moved 35 shifts at 16 charged defects by a mean 0.02 eV (1.5% of their mean size) and at most 0.08, and 12 shifts at 6 neutral ones by a mean 0.04 eV (6%) and at most 0.15, at a deep defect in silicon. A cutoff of 600 eV with harder PAW files for the light elements moved 20 shifts by a mean 0.01 eV (0.7%). Like atoms' core levels in the perfect cells differ by up to 0.04 eV, and mostly by under 0.01, so a shift of under 0.1 eV means little. Searching 61 defects again, with three times the random moves, found a lower state at 7 of their 183 stable charges (4%).", "notes": ["In our tests on a few gas molecules, the frozen core of this PAW file for Si made Si 2p shifts about 10% larger than all-electron ΔSCF's in PySCF with bonds to F or Cl, and about 20% with bonds to O."], "lines": [{"line": "C 1s", "atom": "C1", "which": "the defect's own C", "neighbours_in_r²SCAN": "2 O at 1.42 to 1.45 Å and 1 Si at 1.82 Å", "Bader_charge_in_r²SCAN_e": 0.0, "against": "the line of C_Si(0) in the same crystal", "shift_eV": {"r²SCAN": -8.88, "HSE06": -9.03, "PBEsol": -8.44}, "agreement_between_methods": "The three methods agree on the sign. They span 0.59 eV, or 7% of their mean size.", "parts_in_r²SCAN_eV": {"initial_state": -7.81, "screening": -1.07}, "alignment_and_images_included_in_r²SCAN_eV": -1.47, "reference_sites_in_r²SCAN": [{"neighbours": "4 O at 1.39 to 1.40 Å", "Bader_charge_e": 2.32}]}, {"line": "Si 2p", "atom": "Si2", "which": "the Si whose bonds the defect changes most, or one of several such, which is on or near a site of its own, 1.3 Å from the nearest part of the defect", "neighbours_in_r²SCAN": "3 O at 1.66 to 1.71 Å and 1 C at 1.82 Å", "Bader_charge_in_r²SCAN_e": 2.94, "against": "the line of Si in the perfect crystal", "shift_eV": {"r²SCAN": -3.26, "HSE06": -3.21, "PBEsol": -3.15}, "agreement_between_methods": "The three methods agree on the sign. They span 0.11 eV, or 3% of their mean size.", "parts_in_r²SCAN_eV": {"initial_state": -2.61, "screening": -0.65}, "alignment_and_images_included_in_r²SCAN_eV": -1.5, "reference_sites_in_r²SCAN": [{"neighbours": "4 O at 1.61 to 1.62 Å", "Bader_charge_e": 3.23}]}, {"line": "O 1s", "atom": "O3", "which": "the O whose bonds the defect changes most, or one of several such, which is on or near a site of its own, 1.3 Å from the nearest part of the defect", "neighbours_in_r²SCAN": "1 C at 1.45 Å and 1 Si at 1.61 Å", "Bader_charge_in_r²SCAN_e": -1.38, "against": "the line of O in the perfect crystal", "shift_eV": {"r²SCAN": -2.52, "HSE06": -2.52, "PBEsol": -2.36}, "agreement_between_methods": "The three methods agree on the sign. They span 0.16 eV, or 6% of their mean size.", "parts_in_r²SCAN_eV": {"initial_state": -1.95, "screening": -0.57}, "alignment_and_images_included_in_r²SCAN_eV": -1.51, "reference_sites_in_r²SCAN": [{"neighbours": "2 Si at 1.61 to 1.62 Å", "Bader_charge_e": -1.62}]}], "structure_in_r²SCAN": {"shape": "One C lies between the sites, with 2 O at 1.42 to 1.45 Å and 1 Si at 1.82 Å. A 2-fold site of O is empty, 1.58 Å from the C. A 4-fold site of Si is empty, 1.36 Å from the C. The two empty sites are 1.61 Å apart.", "largest_force_eV_per_Å": 0.03, "triplet_above_the_closed_shell_at_this_structure_and_k_point_eV": 2.22, "nearest_and_most_shifted_atoms": {"columns": "atom, x, y and z (Å from the defect's middle), Bader charge (e), and initial-state shift (eV; C 1s, O 1s and Si 2p) from its own site in the perfect crystal, or for one of the defect's own atoms from its reference", "rows": ["C1 -0.607 -0.499 -0.242 +0.00 -7.81", "Si2 -0.767 1.051 -1.186 +2.94 -2.61", "O3 -0.535 -0.596 1.205 -1.38 -1.95", "O4 0.177 -1.547 -0.806 -1.45 -2.04", "O5 2.466 -0.420 0.697 -1.54 -5.00", "O6 -1.697 2.153 -0.372 -1.63 -1.85", "O7 0.270 2.059 -2.106 -1.63 -2.08", "Si8 -1.858 -0.642 2.126 +3.21 -1.63", "O9 -1.734 0.603 -2.461 -1.62 -2.21", "Si10 1.332 -2.529 -1.245 +3.23 -1.57", "O11 -3.151 -0.130 1.315 -1.62 -1.60", "Si12 3.073 -0.757 2.076 +3.17 -3.15", "Si13 -1.837 3.511 0.450 +3.23 -1.35", "O14 -2.338 -3.279 -0.249 -1.62 -1.25", "O15 -0.397 3.981 1.022 -1.62 -1.32", "O16 0.112 2.200 2.919 -1.61 -1.31", "O17 2.967 0.381 3.297 -1.62 -1.98", "O18 4.734 -0.944 1.894 -1.62 -2.00"]}, "references": {"C_Si(0)": "One C lies on a 4-fold site of Si, with 4 O at 1.39 to 1.40 Å."}, "primitive_cell_Å": ["4.9192 0.0000 0.0000", "-2.4596 4.2602 0.0000", "0.0000 0.0000 5.4160"], "supercell_matrix": [[-2, 1, 0], [-2, -3, 0], [2, 1, 2]], "nearest_image_Å": 13}, "run_times": ["r²SCAN relaxation in VASP, with core levels and a triplet's single point, 2 runs (143 to 144 atoms): 675 to 1,573 s each on 16 vCPUs (AMD EPYC).", "r²SCAN relaxation of the perfect cell in VASP, with core levels and Bader charges (144 atoms): 271 s on 16 vCPUs (Intel Xeon).", "r²SCAN single point in VASP, and its Bader charges in critic2, 3 runs (143 to 144 atoms): 191 to 267 s each on 16 vCPUs (AMD EPYC).", "r²SCAN single points without a core hole and with each, in VASP, from a semilocal warm-up, 4 runs (143 to 144 atoms): 248 to 604 s each on 16 vCPUs (AMD EPYC, Intel Xeon).", "HSE06 single point without a core hole, in VASP, from a semilocal warm-up, 3 runs (143 to 144 atoms): 511 to 826 s each on 16 vCPUs (AMD EPYC).", "HSE06 single point with a core hole, in VASP, from a semilocal warm-up, 6 runs (143 to 144 atoms): 548 to 1,044 s each on 16 vCPUs (AMD EPYC).", "PBEsol single points without a core hole and with each, in VASP, from a semilocal warm-up, 4 runs (143 to 144 atoms): 152 to 331 s each on 16 vCPUs (AMD EPYC).", "PBEsol single point without a core hole, in VASP, from a semilocal warm-up (144 atoms): 74 s on 16 vCPUs (Intel Xeon)."]}